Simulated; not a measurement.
{"formula": "Ca2LaIr", "space_group": "Cmcm", "property": "orbital make-up of the electronic states", "method": {"name": "r²SCAN+rVV10, with Löwdin's projections of the states", "program": "our DFT code", "known_error": "In our tests on 61 crystals, our DFT code and VASP agreed within 0.05 eV on a centre and 1 point on a share nine times in ten, but another choice of orbitals often changes a share by 10 to 60% of itself, and typically moves a centre by 0.1 eV, or by 0.3 for an early metal's d and 0.7 for a metal's p."}, "notes": ["Our DFT code projects the states on free atoms' orbitals, made orthogonal by Löwdin's method, and our own script averages over energy, so counts and shares are approximate.", "A shell's centre is the mean energy of the middle 80% of its filled states, over all its element's atoms, and its marks are the means around their 10% and 90% points. Its count includes its share of the bonds, so a formally empty shell has one too.", "Energies are from the Fermi level, and states are counted down to −12 eV, or −17 for La 5d. A shell may have gaps between its marks, so its centre is a mean and needn't be a level. Weight in a distant band can pull a mark far out, and the centre too.", "Densities of states are of both spins, and are converged to about 5%, except beside narrow peaks and in dips. Those at the Fermi level are averaged over about 0.1 eV, so beside a steep edge they take in its tail.", "The rest of the states lies in shells that aren't named, such as most elements' outer s, or in no orbital, as between the atoms. Most metals' empty p shells aren't projected on, so their neighbours' counts and shares take in part of that weight.", "The empty d shell of Ca is projected on for the shares, and not for the counts.", "The d shells of Ca and La are wide enough to take in part of the neighbours' states, so their weight in the filled states and at the Fermi level can be too high.", "The f shell of La is empty in the free atom, so its count is mixed in from other states, and its weight in the filled states and at the Fermi level depends much on the projection.", "These states are calculated without spin–orbit coupling, which would split Ir 5d."], "structure": {"cell": {"a": 3.999, "b": 13.057, "c": 9.512}, "sites": [["Ca", "8f", 0, 0.1533, 0.0712], ["La", "4c", 0, 0.4142, 0.25], ["Ir", "4c", 0, 0.7724, 0.25]], "relaxed_in": "r²SCAN+rVV10", "starting_structure": "a calculated one from the Open Quantum Materials Database"}, "values": {"filled_shells": {"La 5d": {"electrons_per_atom": 2.5, "centre_eV": -1.88, "lower_mark_eV": -3.3, "upper_mark_eV": -0.3}, "La 4f": {"electrons_per_atom": 0.2, "centre_eV": -2.19, "lower_mark_eV": -3.1, "upper_mark_eV": -0.5}, "Ir 5d": {"electrons_per_atom": 8.4, "centre_eV": -2.47, "lower_mark_eV": -3.1, "upper_mark_eV": -1.8}}, "states_at_the_fermi_level_per_eV_per_atom": 0.46, "mean_states_per_eV_per_atom_in_ranges_from_the_fermi_level": {"−1.5 to 0 eV": 0.58, "−0.3 to 0 eV": 0.61, "0 to 0.3 eV": 0.6, "0 to 1.5 eV": 1.04}, "shares_at_the_fermi_level_percent": {"La 5d": 38, "Ca 3d": 30, "Ir 5d": 7, "La 4f": 2, "the rest": 22}, "states_at_the_fermi_level_per_eV_per_atom_of_its_element": {"Ca 3d": 0.28, "La 5d": 0.7, "La 4f": 0.033, "Ir 5d": 0.13}}, "ground_state": {"method": "r²SCAN+rVV10", "program": "our DFT code", "energy_above_hull_meV_per_atom": 7, "magnetic_order": "none"}, "notes_on_the_results": {"notes": ["Within 1.5 eV of the Fermi level the density of states, per eV and atom and averaged over about 0.1 eV, is highest (1.26) at +1.25 eV. Within 1.5 eV of the Fermi level it is lowest (0.39) at the lower end of that range."]}, "run_times": {"this_property": ["Our DFT code, r²SCAN+rVV10 single point with density of states, 2 runs (8 atoms, 324 k-points, 2,023-point k-mesh for the density of states): 40 s each on 16 vCPUs (AMD EPYC).", "Of these, the runs added for the analysis of the shells (methods run: r²SCAN+rVV10) used 11 vCPU-minutes.", "Of these, the runs added for the analysis of the Fermi level (methods run: r²SCAN+rVV10) used 11 vCPU-minutes.", "A calculation may also rest on runs that weren't added for it."]}}